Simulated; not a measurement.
{"formula": "K3AgMnCl6", "space_group": "R-3c", "property": "effective masses", "method": {"name": "r²SCAN+U+rVV10 without spin–orbit coupling or phonons, as the bare bands' conductivity masses, averaged over each edge's carriers at 300 K", "program": "The DFT code and BoltzTraP2 26.3.1"}, "notes": ["A carrier's mass is the harmonic mean over directions.", "The distance to the next band is the least at one k-point, among the states within 0.1 eV of the edge.", "The moments are held in their order, which a real crystal may have lost at 300 K. Another order, even of nearly the same energy, can halve or double a heavy mass.", "These masses can depend strongly on the U, and with the same U two codes differed by a quarter in one of our tests. Real carriers in such a crystal may hop as small polarons, which are left out.", "Coordinates of k are in the reciprocal axes of the conventional cell.", "The remaining notes are on the crystal's structure and ground state.", "In our tests on five chlorides and bromides, the gap in r²SCAN with a U was up to 1.5 eV too narrow.", "r²SCAN+U+rVV10 can choose the wrong magnetic order, or give one to a crystal that really has none."], "caution": "Some of these results are doubtful; see the notes after them.", "values": {"electron_mass_mₑ": 0.49, "electron_masses_by_direction_mₑ": {"in the ab plane": 0.51, "along c": 0.45}, "electron_density_of_states_mass_mₑ": 0.48, "effective_density_of_conduction_states_at_300_K_per_cm3": 8.3e+18, "conduction_bottom_at": "Γ", "distance_to_the_next_conduction_band_of_its_spin_eV": 0.6, "hole_mass_mₑ": 10, "hole_masses_by_direction_mₑ": {"in the ab plane": 9.8, "along c": 11}, "hole_density_of_states_mass_mₑ": 14, "effective_density_of_valence_states_at_300_K_per_cm3": 1.4e+21, "valence_top_at": "zone-boundary point k = (0.5, 0.5, 0)", "distance_to_the_next_valence_band_of_its_spin_eV": 0.0}, "structure": {"cell": {"a": 11.92, "c": 13.656}, "sites": [["K", "18e", 0.3802, 0, 0.25], ["Ag", "6a", 0, 0, 0.25], ["Mn", "6b", 0, 0, 0], ["Cl", "36f", 0.0282, 0.1835, 0.3888]], "relaxed_in": "r²SCAN+U+rVV10 (U = 1.7 eV on Mn)", "starting_structure": "a guess, made by putting other elements into another crystal's structure, and relaxing or resizing it with learned potentials"}, "ground_state": {"method": "r²SCAN+U+rVV10", "program": "dft", "energy_above_hull_meV_per_atom": 0, "magnetic_order": "antiferromagnetic", "kind_of_order_is_decided_in_this_method": false}, "notes_on_the_results": {"notes": ["HSE06 puts the valence top at zone-boundary point k = (0, 1, 0.5), so the holes' masses may differ from these.", "The remaining notes are on the crystal's structure and ground state.", "The magnetic order is undecided, since the lowest states are too close to rank with confidence.", "The gap depends on the order: in r²SCAN+U+rVV10 and on the same k-points, another state, with a net moment of 5.0 μB per formula unit, has a gap that is 0.14 eV narrower."], "on_the_method": {"known_error": "We have no test on magnets or on bands as narrow as its holes', whose masses depend strongly on the functional and the U, and whose real carriers often hop as small polarons."}}, "run_times": {"this_property": ["r²SCAN+U+rVV10 single point with band energies, 6 runs (22 atoms, 108 k-points, spin-polarised): from 9 s (bands at 1 k-point) to 2.8 min (bands at 320 k-points) on 16 vCPUs, summing to 7.2 min.", "BoltzTraP2, band interpolation and Boltzmann transport (22 atoms, 14 bands, 342 irreducible k-points): 4 s on 4 vCPUs (Intel Xeon).", "Together these used 1.9 vCPU-hours."]}}